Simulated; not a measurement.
{"material": "amorphous Hf₄₈Al₄₀Zr₁₂ oxide", "nominal_atomic_percent": {"Al": 14.29, "Hf": 17.14, "O": 64.29, "Zr": 4.29}, "how_its_cells_were_made": "The learned potential PET-MAD-S 1.6 cooled 6 melts of about 98 atoms (starting temperature 3700 to 4300 K) at 81 to 95 K/ps, with its pressure corrected to DFT's, to 45% of their starting temperature, and then to 300 K in a few ps. VASP, in r²SCAN+rVV10 without spin, then relaxed each glass's atoms and volume at 0 K. Springs kept the hot anions from pairing. So fast a quench leaves more disorder than a real glass has, and the composition may really crystallise or unmix.", "cell": "Number 2 of 6. One cell's values scatter about the glass's.", "atoms_in_the_cell": {"Al": 14, "Hf": 17, "O": 63, "Zr": 4}, "structure": {"method": "A learned potential's quench, last relaxed in r²SCAN+rVV10 by our DFT code.", "cubic_cell_side_angstrom": 10.598, "positions_angstrom": {"Al": [[5.61, 1.54, 6.16], [4.43, 0.48, 8.57], [1.54, 1.26, 3.45], [9.92, 7.02, 6.85], [6.32, 8.95, 9.74], [1.67, 10.1, 8.69], [8.83, 8.97, 5.14], [5.53, 6.16, 9.31], [3.12, 10.44, 5.9], [7.46, 0.78, 8.59], [2.69, 2.78, 5.5], [1.23, 4.65, 1.26], [8.52, 5.66, 9.54], [6.95, 4.83, 3.67]], "Hf": [[10.49, 1.3, 6.56], [6.54, 6.84, 6.72], [4.14, 3.66, 2.52], [0.85, 4.43, 7.48], [3.73, 5.96, 4.76], [1.05, 9.95, 1.15], [4.09, 0.3, 1.12], [4.36, 3.84, 7.82], [10.19, 4.06, 4.29], [9.55, 2.55, 9.78], [6.3, 6.89, 1.51], [8.42, 10.27, 0.69], [9.75, 7.0, 2.17], [6.41, 3.31, 0.28], [1.12, 8.38, 4.32], [2.18, 2.57, 9.97], [3.1, 7.16, 1.51]], "O": [[7.03, 6.29, 10.36], [0.98, 3.24, 5.85], [6.22, 3.06, 7.17], [0.69, 2.4, 8.41], [0.36, 10.44, 7.68], [9.16, 2.79, 5.68], [3.18, 4.46, 6.04], [8.25, 3.98, 10.41], [0.84, 10.21, 3.17], [2.98, 9.16, 1.2], [4.77, 7.47, 2.78], [9.63, 4.31, 8.42], [0.06, 2.27, 3.53], [2.5, 4.13, 8.68], [1.16, 7.73, 2.27], [2.27, 1.05, 1.79], [4.8, 0.08, 5.47], [1.79, 6.06, 0.32], [5.98, 0.58, 7.69], [5.16, 4.55, 4.1], [5.01, 10.15, 9.97], [9.71, 6.16, 0.29], [4.86, 5.77, 7.64], [3.92, 2.13, 6.57], [6.63, 1.87, 4.79], [5.07, 10.31, 2.6], [8.02, 0.76, 2.24], [1.04, 6.41, 7.79], [1.89, 6.61, 4.76], [4.6, 6.81, 0.17], [5.1, 7.33, 5.4], [2.73, 3.67, 1.03], [6.06, 4.59, 1.84], [5.33, 4.34, 9.64], [7.17, 9.29, 4.49], [7.77, 6.32, 2.78], [2.21, 0.52, 10.03], [1.82, 0.98, 5.38], [6.86, 8.73, 0.85], [9.61, 8.12, 3.78], [7.22, 5.23, 5.46], [0.03, 8.41, 5.99], [8.34, 3.69, 3.48], [9.76, 8.85, 1.11], [1.22, 8.83, 9.82], [3.15, 10.2, 7.68], [7.38, 5.48, 8.06], [2.96, 9.12, 4.78], [0.17, 5.15, 2.64], [8.77, 1.73, 7.93], [10.11, 0.73, 0.19], [5.02, 2.2, 1.35], [7.47, 1.59, 10.2], [2.91, 2.62, 3.77], [9.36, 7.03, 8.58], [4.09, 2.09, 9.21], [0.43, 3.45, 0.22], [9.99, 5.36, 6.01], [7.79, 9.83, 9.3], [8.27, 7.74, 6.33], [9.29, 0.16, 5.32], [5.97, 7.8, 8.5], [3.13, 5.46, 2.75]], "Zr": [[8.34, 1.53, 4.0], [0.5, 7.04, 9.62], [5.27, 9.16, 4.19], [7.99, 3.96, 6.87]]}}, "density": {"method": "The volume that VASP's r²SCAN+rVV10 gave after the learned potential's quench.", "known_error": "It was 4% from the measured density (root mean square) in 45 oxide glasses and dense films.", "g_per_cm3": 6.67}, "thermal_conductivity": {"method": "Calculated by the harmonic theory of Allen and Feldman, in r²SCAN+rVV10 without spin, by our plane-wave PAW DFT code. That relaxed the cell's atoms again at its volume, to 0.003 eV/Å, and found its force constants by perturbation theory, at 500 eV and Γ. They were interpolated to 4×4×4 wavevectors, with the long-ranged forces of the Born charges. A mode's diffusivity sums its couplings to the others by the heat flux, and we gave that sum's delta function a Gaussian's standard deviation of 1.3 meV, which is four spacings of the lower half of the modes. The modes have Bose–Einstein statistics, and the structure is frozen at every temperature. Anharmonicity, the long free paths of sound waves, any electrons' heat and a film's interfaces are left out.", "known_error": "It usually reads low, and it failed its check on films. For about 55 bulk oxide glasses at room temperature, it gave a median 0.8 of the measured value, and 0.65 to 1.1 for eight in ten. About a quarter of those were measured as diffusivities, which we multiplied by our own heat capacities. For 19 oxide and nitride films the median was 0.8 too, but that range was 0.5 to 1.6, and it predicted the changes between one laboratory's films no better than assuming none. In–Zn and In–Ga–Zn oxides read 0.45 to 0.75, and no oxide of Hf or Zr could be checked. Other temperatures are nearly unchecked, and the cold values can be much lower still, as Si₃N₄'s was at 100 K.", "at_300_k_w_per_m_k": 0.854, "along_x_y_and_z_at_300_k_w_per_m_k": [0.904, 0.807, 0.851], "by_temperature_w_per_m_k": {"100 K": 0.379, "150 K": 0.547, "200 K": 0.68, "250 K": 0.78, "300 K": 0.854, "400 K": 0.951, "500 K": 1.01, "600 K": 1.04}}, "dielectric_response": {"method": "Perturbation theory in r²SCAN+rVV10 by our DFT code, on a shifted 2×2×2 mesh, with the ions' part from the harmonic modes at Γ. One soft mode can dominate that part in a cell.", "known_error": "These weren't themselves checked against measurements. In 356 oxide cells both constants were a median 2% above those of a method in VASP, whose static constant erred by about 25% against measured oxides. That one was 1.6 to 1.8 times too high for five of nine films with much La or Zr, and only 0.4 to 0.6 of the four highest measured constants, those of Nb₂O₅, SrTa₂O₆, LaLuO₃ and a bismuth borate.", "electronic_dielectric_constant": 3.74, "static_dielectric_constant": 14.7, "mean_born_charges_e": {"Al": 3.02, "Hf": 4.79, "O": -2.26, "Zr": 4.71}}, "run_times": ["r²SCAN+rVV10 relaxation, perturbation theory with a field and Allen–Feldman sums in our DFT code (98 atoms): 603 s on 16 vCPUs (AMD EPYC)."]}